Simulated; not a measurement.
{"formula": "CaPt2Ge2", "space_group": "P4/nmm", "property": "orbital make-up of the electronic states", "method": {"name": "r²SCAN, with Löwdin's projections of the states", "program": "our DFT code", "known_error": "In our tests on 61 crystals, our DFT code and VASP agreed within 0.05 eV on a centre and 1 point on a share nine times in ten, but another choice of orbitals often changes a share by 10 to 60% of itself, and typically moves a centre by 0.1 eV, or by 0.3 for an early metal's d and 0.7 for a metal's p."}, "notes": ["Our DFT code projects the states on free atoms' orbitals, made orthogonal by Löwdin's method, and our own script averages over energy, so counts and shares are approximate.", "A shell's centre is the mean energy of the middle 80% of its filled states, over all its element's atoms, and its marks are the means around their 10% and 90% points. Its count includes its share of the bonds, so a formally empty shell has one too.", "Energies are from the Fermi level, and states are counted down to −12 eV, or −17 for Ge 4s and Ge 4p. A shell may have gaps between its marks, so its centre is a mean and needn't be a level. Weight in a distant band can pull a mark far out, and the centre too.", "Densities of states are of both spins, and are converged to about 5%, except beside narrow peaks and in dips. Those at the Fermi level are averaged over about 0.1 eV, so beside a steep edge they take in its tail.", "The rest of the states lies in shells that aren't named, such as most elements' outer s, or in no orbital, as between the atoms. Most metals' empty p shells aren't projected on, so their neighbours' counts and shares take in part of that weight.", "The empty d shell of Ca is projected on for the shares, and not for the counts.", "The d shell of Ca is wide enough to take in part of the neighbours' states, so its weight at the Fermi level can be too high.", "These states are calculated without spin–orbit coupling, which would split Pt 5d."], "values": {"filled_shells": {"Pt 5d": {"electrons_per_atom": 9.0, "centre_eV": -3.96, "lower_mark_eV": -5.9, "upper_mark_eV": -2.0}, "Ge 4s": {"electrons_per_atom": 1.5, "centre_eV": -9.24, "lower_mark_eV": -11.3, "upper_mark_eV": -2.5}, "Ge 4p": {"electrons_per_atom": 3.0, "centre_eV": -3.94, "lower_mark_eV": -6.9, "upper_mark_eV": -0.6}}, "states_at_the_fermi_level_per_eV_per_atom": 0.41, "mean_states_per_eV_per_atom_in_ranges_from_the_fermi_level": {"−1.5 to 0 eV": 0.43, "−0.3 to 0 eV": 0.51, "0 to 0.3 eV": 0.39, "0 to 1.5 eV": 0.37}, "shares_at_the_fermi_level_percent": {"Ge 4p": 38, "Pt 5d": 33, "Ca 3d": 15, "Ge 4s": 5, "the rest": 9}, "states_at_the_fermi_level_per_eV_per_atom_of_its_element": {"Ca 3d": 0.31, "Pt 5d": 0.35, "Ge 4s": 0.05, "Ge 4p": 0.39}}, "structure": {"origin_choice": 2, "cell": {"a": 4.302, "c": 10.151}, "sites": [["Ca", "2c", 0.25, 0.25, 0.2521], ["Pt", "2a", 0.75, 0.25, 0], ["Pt", "2c", 0.25, 0.25, 0.6274], ["Ge", "2b", 0.75, 0.25, 0.5], ["Ge", "2c", 0.25, 0.25, 0.8699]], "relaxed_in": "r²SCAN", "starting_structure": "a calculated one from the Materials Project"}, "ground_state": {"method": "r²SCAN", "program": "our DFT code", "energy_above_hull_meV_per_atom": 15, "magnetic_order": "none"}, "notes_on_the_results": {"notes": ["Within 1.5 eV of the Fermi level the density of states, per eV and atom and averaged over about 0.1 eV, is highest (0.59) at −0.30 eV. Within 1.5 eV of the Fermi level it is lowest (0.21) at +1.40 eV.", "The remaining notes are on the crystal's structure and ground state.", "The crystal's relaxation began in space group P2_1 with 10 atoms in the primitive cell, and ended within 0.03 Å of the higher symmetry of space group P4/nmm.", "The crystal lies 15 meV per atom above another structure of this formula, one from OQMD in space group P2_1/c."]}, "run_times": {"this_property": ["Our DFT code, r²SCAN single point with density of states, 2 runs (10 atoms, 256 k-points, 1,575-point k-mesh for the density of states): 19 to 22 s each on 16 vCPUs (AMD EPYC).", "Of these, the runs added for the analysis of the shells (methods run: r²SCAN) used 5.9 vCPU-minutes.", "Of these, the runs added for the analysis of the Fermi level (methods run: r²SCAN) used 5.1 vCPU-minutes.", "A calculation may also rest on runs that weren't added for it."]}}